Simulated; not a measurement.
{"formula": "InCrTe4", "space_group": "C2/m", "property": "orbital make-up of the electronic states", "method": {"name": "r²SCAN+rVV10, with Löwdin's projections of the states", "program": "our DFT code", "known_error": "In our tests on 61 crystals, our DFT code and VASP agreed within 0.05 eV on a centre and 1 point on a share nine times in ten, but another choice of orbitals often changes a share by 10 to 60% of itself, and typically moves a centre by 0.1 eV, or by 0.3 for an early metal's d and 0.7 for a metal's p."}, "notes": ["Our DFT code projects the states on free atoms' orbitals, made orthogonal by Löwdin's method, and our own script averages over energy, so counts and shares are approximate.", "A shell's centre is the mean energy of the middle 80% of its filled states, over all its element's atoms, and its marks are the means around their 10% and 90% points. Its count includes its share of the bonds, so a formally empty shell has one too.", "Energies are from the Fermi level, and states are counted down to −17 eV. A shell may have gaps between its marks, so its centre is a mean and needn't be a level. Weight in a distant band can pull a mark far out, and the centre too.", "Densities of states are of both spins, and are converged to about 5%, except beside narrow peaks and in dips. Those at the Fermi level are averaged over about 0.1 eV, so beside a steep edge they take in its tail.", "The rest of the states lies in shells that aren't named, such as most elements' outer s, or in no orbital, as between the atoms. Most metals' empty p shells aren't projected on, so their neighbours' counts and shares take in part of that weight.", "These states are calculated without spin–orbit coupling, which would split In 5p and Te 5p.", "The remaining notes are on the crystal's structure and ground state.", "r²SCAN+rVV10 can give a metal moments that are too large, or that the real one lacks, and can choose the wrong order."], "structure": {"cell": {"a": 13.334, "b": 4.082, "c": 7.328, "beta": 122.26}, "sites": [["In", "2a", 0, 0, 0], ["Cr", "2d", 0, 0.5, 0.5], ["Te", "4i", 0.1299, 0, 0.7785], ["Te", "4i", 0.3576, 0, 0.6668]], "relaxed_in": "r²SCAN+rVV10", "starting_structure": "a calculated one from the Alexandria database"}, "values": {"filled_shells": {"In 5s": {"electrons_per_atom": 1.2, "centre_eV": -5.72, "lower_mark_eV": -11.0, "upper_mark_eV": -2.0}, "In 5p": {"electrons_per_atom": 1.9, "centre_eV": null, "lower_mark_eV": null, "upper_mark_eV": -0.9}, "Cr 3d": {"electrons_per_atom": 4.9, "centre_eV": -1.97, "lower_mark_eV": -3.9, "upper_mark_eV": -0.9}, "Te 5s": {"electrons_per_atom": 1.8, "centre_eV": -11.06, "lower_mark_eV": -12.3, "upper_mark_eV": -7.3}, "Te 5p": {"electrons_per_atom": 4.2, "centre_eV": -2.63, "lower_mark_eV": -5.1, "upper_mark_eV": -0.6}}, "states_at_the_fermi_level_per_eV_per_atom": 0.54, "mean_states_per_eV_per_atom_in_ranges_from_the_fermi_level": {"−1.5 to 0 eV": 0.74, "−0.3 to 0 eV": 0.52, "0 to 0.3 eV": 0.57, "0 to 1.5 eV": 0.32}, "shares_at_the_fermi_level_percent": {"Te 5p": 81, "Cr 3d": 8, "In 5p": 4, "Te 5s": 2, "In 5s": 1, "the rest": 3}, "states_at_the_fermi_level_per_eV_per_atom_of_its_element": {"In 5s": 0.043, "In 5p": 0.14, "Cr 3d": 0.27, "Te 5s": 0.017, "Te 5p": 0.66}}, "ground_state": {"method": "r²SCAN+rVV10", "program": "our DFT code", "energy_above_hull_meV_per_atom": 98, "magnetic_order": "antiferromagnetic"}, "notes_on_the_results": {"notes": ["Part of In 5p lies far down, among the s bands, which pull its lower mark down to −11.7 eV, and can pull its centre too, which comes out at −5.14 eV, so neither is given as a value.", "Within 1.5 eV of the Fermi level the density of states, per eV and atom and averaged over about 0.1 eV, is highest (1.11) at −1.40 eV. Within 1.5 eV of the Fermi level it is lowest (0.20) at +0.80 eV."]}, "run_times": {"this_property": ["Our DFT code, r²SCAN+rVV10 single point with density of states (12 atoms, 180 k-points, 864-point k-mesh for the density of states, spin-polarised): 47 s on 16 vCPUs (AMD EPYC)."]}}